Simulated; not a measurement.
{"formula": "Y4AuGe8", "space_group": "Pmm2", "property": "optical response and colour of a metal", "method": {"name": "r²SCAN", "program": "dft", "known_error": "In our tests on 21 metals, its reflectance near 633 nm missed the measured one by 4 percentage points in the median, but by 19 to 28 in copper, TiN and AuAl₂, and in an earlier test by 38 in VN."}, "notes": ["The spectrum is that of independent particles, without local fields or spin–orbit coupling. The free electrons' damping isn't calculated, but taken as 0.1 eV. The transitions between bands are smeared by 0.1 eV, and their lifetimes, which would smooth peaks and dips, are left out.", "A reflectance is a flat surface's at normal incidence, and the colour is that of its mirror reflection in daylight. They and ε are means over polarisations. The film is free-standing and has that mean ε, and the sunlight is AM1.5G. The sphere is far smaller than the wavelength, and a value for a range is a mean over photon energy.", "The lowest plasmon is taken as the first energy at which ε₁ rises through zero with an ε₂ under 2, or under 5 if that zero is sharp. The strongest peak of energy loss can lie far higher. Over 8 eV ε₁ often grazes zero, so the plasmon can be many eV wide, and another zero could have counted. Its energy hasn't been tested against measurement."], "structure": {"cell": {"a": 3.929, "b": 4.049, "c": 17.233}, "sites": [["Y", "1a", 0, 0, 0], ["Y", "1b", 0, 0.5, 0.4762], ["Y", "1c", 0.5, 0, 0.2028], ["Y", "1d", 0.5, 0.5, 0.6835], ["Au", "1a", 0, 0, 0.7612], ["Ge", "1a", 0, 0, 0.3441], ["Ge", "1a", 0, 0, 0.6163], ["Ge", "1b", 0, 0.5, 0.1492], ["Ge", "1b", 0, 0.5, 0.8622], ["Ge", "1c", 0.5, 0, 0.527], ["Ge", "1c", 0.5, 0, 0.8632], ["Ge", "1d", 0.5, 0.5, 0.0565], ["Ge", "1d", 0.5, 0.5, 0.3354]], "relaxed_in": "r²SCAN", "starting_structure": "a calculated one from the Alexandria database"}, "values": {"unscreened_plasma_energy_of_free_electrons_eV": 4.03, "least_unscreened_plasma_energy_over_polarisations_eV": 1.33, "polarisation_of_plasmon_and_onset": "along a", "lowest_plasmon_eV": 15.32, "interband_onset_eV": null, "reflectance_percent": {"450 nm": 52, "550 nm": 56, "633 nm": 58, "650 nm": 58}, "permittivity_at_633_nm": {"ε1": -1.9, "ε2": 22}, "interband_ε2": {"0.5 eV": 53, "0.75 eV": 39, "1 eV": 34, "1.25 eV": 30, "1.5 eV": 29, "2 eV": 21, "3 eV": 14, "5 eV": 9.7}, "plasmonic_quality_−ε1/ε2_at_633_nm": 0.09, "colour_CIELAB": {"L*": 79, "a*": 1, "b*": 3, "C*": 4}, "sunlight_absorbed_by_an_opaque_piece_percent": 41, "daylight_through_a_10_nm_film_percent": 23, "width_of_hyperbolic_range_eV": 0.0, "absorption_of_a_small_sphere_in_water_um2_per_um3": {"400 to 700 nm": 15, "700 to 1350 nm": 4.6}, "mean_interband_ε2_from_800_to_2500_nm": 35}, "ground_state": {"method": "r²SCAN", "program": "dft", "energy_above_hull_meV_per_atom": 68, "magnetic_order": "none"}, "notes_on_the_results": {"notes": ["The free electrons' plasma energy is 4.03 eV (5.1 along a, 4.5 along b and 1.3 along c). The plasmon is given for light polarised along a, where the crystal conducts best. That polarisation's ε₁ first rises through zero at 3.21 eV, but with an ε₂ of 13 that is too damped to count as a plasmon. The lowest zero that is sharp, or has little loss, is the plasmon at 15.32 eV.", "For light polarised along a, the ε₂ of the transitions between bands is already over 1 at 0.3 eV, the lowest energy that is looked at, so no onset is given. A clear window, in which it stays under 1 just above the plasmon, is looked for only where the plasmon lies under 5 eV.", "At 633 nm, by axis, ε is −8.2 + 22i along a, −3.4 + 22i along b and 6.0 + 22i along c. Depending on the polarisation, it reflects 63% along a, 58% along b and 52% along c, a contrast of 11 points.", "The absorption of a small sphere of it in water has no strong, clear peak between 0.5 and 5 eV, but rises to 55 μm² per μm³ by 5 eV. The sphere's plasmon needs ε₁ near −3.5 and a small ε₂.", "From 0.3 eV, the lowest energy that is looked at, to 3.86 eV, ε₁ is negative for one polarisation and positive for another. But to count as hyperbolic it has to be larger in size than ε₂ in both, and no such range is 0.05 eV wide. Within that stretch it comes nearest at 0.30 eV, where ε is −229 + 155i along a, −158 + 185i along b and 32 + 89i along c."]}, "run_times": {"this_property": ["r²SCAN single point with independent-particle optics (13 atoms, 216 k-points, 108-point k-mesh for the optics, 187 bands, k·p interpolation between the k-points): 4.1 min on 4 vCPUs (Intel Xeon)."]}}